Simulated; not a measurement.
{"formula": "CuAuGa2Se4", "space_group": "I-4", "property": "elastic stiffness", "method": {"name": "r²SCAN, from the stresses under small strains with the atoms relaxed, at 0 K", "program": "dft", "known_error": "In our tests of r²SCAN on semiconductors and insulators without moments, the bulk modulus was typically 6% from the measured one (167 crystals), and the shear modulus 4%, mostly too high (57). The strained cells have tetrahedra with Blöchl's correction."}, "notes": ["The values leave out spin–orbit coupling.", "The remaining notes are on the crystal's structure and ground state.", "The ground state's two gaps alone don't show whether spin–orbit coupling has inverted the bands.", "r²SCAN puts Cu's and Ag's filled d levels too high, so such a compound's gap is typically 0.6 to 1.1 eV too narrow, and can close."], "caution": "Some of these results are doubtful; see the notes after them.", "values": {"bulk_modulus_GPa": null, "shear_modulus_GPa": null, "young_modulus_GPa": null, "poisson_ratio": null, "elastically_stable": null, "elastic_constants_GPa": null, "density_g_per_cm3": 6.42}, "structure": {"cell": {"a": 5.749, "c": 11.203}, "sites": [["Cu", "2a", 0, 0, 0], ["Au", "2c", 0, 0.5, 0.25], ["Ga", "2b", 0, 0, 0.5], ["Ga", "2d", 0, 0.5, 0.75], ["Se", "8g", 0.2363, 0.2606, 0.8811]], "relaxed_in": "r²SCAN", "starting_structure": "a calculated one from the Open Quantum Materials Database"}, "ground_state": {"method": "r²SCAN", "program": "dft", "energy_above_hull_meV_per_atom": 50, "magnetic_order": "none"}, "notes_on_the_results": {"notes": ["A strain of about 1% moves atoms by up to 0.16 Å, too far for the stresses to be taken as linear in it, so there are no reliable elastic constants. The crystal is very soft along that motion, or unstable. Atoms of the site Au move furthest, one of them roughly along a, under the strain ε₃ = −1%, ε₄ = −1.5%, ε₆ = −1.5% (x along a and y in the plane of a and b).", "A linear fit to the stresses all the same gives, in GPa, C₁₁ = 89.6, C₁₂ = 56.7, C₁₃ = 56.1, C₃₃ = 85.4, C₄₄ = 19.8, C₆₆ = 36.4, C₁₆ = −0.1 (atoms relaxed under strains of about 1%, x along a and y in the plane of a and b). Hill's mean of those gives a bulk modulus of 66.9 GPa and a shear modulus of 20.6 GPa. These numbers may be far off, and don't count as results."]}, "run_times": {"this_property": ["r²SCAN relaxation in a fixed cell for the elastic constants, 4 runs (8 atoms, 12×12×12 k-mesh): from 62 s (4 steps) to 2.6 min (8 steps) on 16 vCPUs (AMD EPYC), summing to 6.8 min."]}}